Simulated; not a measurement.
{"what": "Modifying a surface, as before an etch: O replaced by 2 F, on fluorinated rutile SnO₂(110), with 4.7 terminal F and 4.7 bridging F per nm²", "coverage": "2 exchanges in the cell, which is 1.6 per nm², or 1/3 for each (1×1) cell of the unreconstructed face", "series": "The coverage changes, through 1, 2, 3, 4 and 6 in the cell.", "method": "Plane-wave PAW DFT in our DFT code, with a smooth cutoff centred on 570 eV, a Γ-centred 2×2 mesh, a dipole correction, and Gaussian smearing of 0.02 eV, extrapolated to zero. Slabs and gases were relaxed in r²SCAN+rVV10. RPBE, rev-vdW-DF2 and HSE06 are single points on the r²SCAN+rVV10 structures and lattice, and of those only rev-vdW-DF2 has dispersion. The cell keeps the untreated lattice, so a modified layer can be strained. Energies have no zero-point, thermal or spin–orbit terms, and none is a barrier. Each slab's energy had a search for lower electronic states, spin-polarised ones included (a lighter one in HSE06). Each gas is the lowest of a few shapes, in each functional's own lowest spin, which needn't be the measured ground state.", "starting_surface": "Sn₄₈F₂₄O₈₄, over 128.8 Å². The slab was cut from the bulk crystal, with 4 trilayers, of which the lowest 2 are held. Some of the top layer's O were each exchanged for two F, at places that were sought with the learned potential PET-MAD and ranked in r²SCAN+rVV10. Its back has the same ending, which is held too. Binding on this face changes with the number of layers. On the bare slab, split water is bound about 0.1 eV (6%) more weakly than with five or six.", "search": "Basin hopping with short anneals, on the learned potentials PET-MAD-XS and PET-MAD-S (1.6), which have no spin, tried 5,750 structures, with the added atoms on the surface, in its bonds and beneath it. From the lowest, 400 more were tried on another learned potential. The surface's own atoms could move, but none was added or lost beyond the exchange, which fixes only the net composition. A structure didn't count if a molecule had come off, if two like added atoms had bonded, if one lay among the held atoms, or if it stood over 6 Å above the starting top. DFT calculated 20 of them and relaxed 13, with PET-MAD-S choosing the optimiser's steps. The lowest in this cell needn't be the real surface's form, nor one that it can reach.", "known_errors": "This surface's values haven't been checked against measurements. On elemental metals, r²SCAN+rVV10 overbound 14 measured adatoms by a mean 12% of their bonds (0.41 eV), and RPBE erred by 5%. Against nine measured enthalpies of reactions among main-group gases, the bare electronic energies were off by a mean 2% (0.16 eV) in r²SCAN+rVV10, 8% in RPBE, 5% in rev-vdW-DF2 and 2% in HSE06. Against four of tungsten's fluorides, which also lack spin–orbit coupling, r²SCAN+rVV10 overbound by a mean 7% (0.9 eV). Removal energies haven't been checked against measurements, and aren't etch rates. They can jump by several eV between coverages, with how well the hole heals. Of about 1,600 whose remaining atoms another calculation also reached, a fifth were over 10% lower with the rest in its lowest known form. RPBE's removal energies can be far below the others'. In one test each on Si, TiN and HfO₂, relaxing the slabs in RPBE at its own volume raised them by 1, 5 and 19% (up to 0.65 eV), which closed under a fifth of that difference. A second search, twice as hard and from another seed, ended over 0.05 eV a cell above or below the first in 3 of 78 plain overlayers, and in 33 of 76 rebuilt layers. Those 33 differed by a median 3% of the mean reaction energy (0.04 eV), and four by over 10%. On the same structures and one k-point, VASP differed from our DFT code by a mean 0.7% in both 173 reaction energies (0.01 eV) and 100 removal energies (0.03 eV). Lower structures can still have been missed. A rebuilt layer's shift of levels depends on the structure that its search ended in, which all the methods share. In 76 such layers a second search moved it by a mean 22% (0.24 eV) in r²SCAN+rVV10, and by up to 2 eV, with a change of sign. It moved 78 plain overlayers' shifts by a mean 4%, and seven of those by 0.05 to 0.5 eV.", "lowest_structure_in_r²SCAN+rVV10": "Back bonds broken in the cell, besides those of the atoms that were exchanged: 1. Added atoms that lie beneath a neighbour: 1. Atoms other than H, N, O, S and halogens that lie over 1.2 Å from the starting places that they best match: 1 Sn (up to 2.3 Å; 1 lifted by over 1.5 Å, and at most 1.9).", "reaction_energies_eV (negative is downhill)": [{"reaction": "O(surface) + 2 HF(g) → 2 F(surface) + H₂O(g)", "mean_from_the_starting_surface": {"r²SCAN+rVV10": -0.1, "RPBE": 0.11, "rev-vdW-DF2": 0.02, "HSE06": 0.14}, "methods_on_its_sign": "they disagree", "mean_from_1_to_2_in_the_cell": {"r²SCAN+rVV10": -0.35, "RPBE": 0.41, "rev-vdW-DF2": -0.05, "HSE06": 0.1}}, {"reaction": "O(surface) + F₂(g) → 2 F(surface) + 1/2 O₂(g)", "mean_from_the_starting_surface": {"r²SCAN+rVV10": -3.24, "RPBE": -2.92, "rev-vdW-DF2": -2.97, "HSE06": -3.06}, "methods_on_its_sign": "they agree"}], "taking_off_an_atom": {"about": "The energy to take one atom of the surface into the gas, alone or with ligands from within 5 Å. PET-MAD-S ranked up to 12 unlike atoms that have enough within that reach, mostly with only their own and the nearest others, and DFT relaxed what the easiest of those left behind. That had no further search, so each value is an upper bound on its reaction's energy in this cell. A lone atom was taken from a modified site. Bonds and moves are net changes, since a like atom can drop into the hole. Only these products were tried.", "from_this_surface": [{"leaves_as": "SnF₄(g)", "its_unpaired_electrons_in_r²SCAN+rVV10": 0, "energy_eV": {"r²SCAN+rVV10": 3.55, "RPBE": 0.87, "rev-vdW-DF2": 2.58, "HSE06": 2.2}, "methods_on_the_sign": "they agree", "bonds_cut": {"Sn–O": 1, "Sn–F": 5}, "its_ligands": "It had 4 of its 4 ligands already.", "atoms_tried": 12, "largest_move_of_the_rest_Å": 1.13}]}, "the_modified_layer": {"about": "All in r²SCAN+rVV10, as means over each group. For the surface's own atoms, two numbers are the values before and after the modification. Bonds are judged by distance. A back bond joins two of the starting surface's atoms, other than H and terminal groups, and counts as broken once it's 25% longer or another atom has gone into it. ICOHP (more negative for a stronger covalent bond, and not a bond energy) and the bond order ICOBI come from our DFT code's own, still provisional projection, and compare only between bonds of the same elements. Bader's charges are left out where their basins are in doubt. Löwdin's depend on the projection, and show only trends. The starting surface already has atoms like the added ones, so which count as added, here and in the structure, goes only by matching their places, and differs from the net change. That also counts any contact that has only slipped across our limit for a bond, with hardly a move.", "added_atoms": [{"atoms": "2 F, bonded to 2 Sn", "height_over_those_Å": 0.35, "Bader_charge_e": -0.73, "Löwdin_charge_e": -0.48, "F–Sn": {"length_Å": 2.128, "range_Å": [2.01, 2.39], "ICOHP_eV": -3.52, "ICOBI": 0.33}}, {"atoms": "1 F, bonded to 2 Sn, with at least one of those over 0.6 Å above it", "height_over_those_Å": 0.19, "Bader_charge_e": -0.76, "Löwdin_charge_e": -0.49, "F–Sn": {"length_Å": 2.059, "ICOHP_eV": -3.87, "ICOBI": 0.33}}, {"atoms": "1 F, bonded to 1 Sn", "height_over_those_Å": 1.8, "Bader_charge_e": -0.64, "Löwdin_charge_e": -0.46, "F–Sn": {"length_Å": 1.861, "ICOHP_eV": -6.8, "ICOBI": 0.71}}], "net_change_in_the_count_of_F_atoms, by_their_bonds_to_atoms_other_than_H": {"F with 1": -1, "F with 2": 5}, "lowest_and_highest_added_atom_over_the_starting_top_Å": [-3.42, 1.62], "mean_distance_to_the_nearest_like_added_atom_Å": {"F": 3.02}, "the_surface's_atoms": [{"atoms": "3 Sn, bonded to 1 F of the added atoms", "rise_Å": -0.03, "Bader_charge_e": [2.65, 2.68], "change_of_Löwdin_charge_e": 0.05, "back_bonds_an_atom": {"before": 5.3, "kept": 4.3, "lost_in_the_exchange": 1.0}, "kept_back_bonds": {"to": "O", "length_Å": [2.077, 2.061], "ICOHP_eV": [-4.52, -4.68], "ICOBI": [0.472, 0.489]}}, {"atoms": "1 Sn, bonded to 2 F of the added atoms", "rise_Å": 0.33, "Bader_charge_e": [2.68, 2.73], "change_of_Löwdin_charge_e": 0.04, "back_bonds_an_atom": {"before": 6.0, "kept": 5.0, "lost_in_the_exchange": 1.0}, "kept_back_bonds": {"to": "F, O", "length_Å": [2.045, 2.126], "ICOHP_eV": [-4.65, -3.99], "ICOBI": [0.47, 0.415]}}, {"atoms": "1 lifted Sn, bonded to 2 F of the added atoms", "rise_Å": 1.91, "Bader_charge_e": [2.68, 2.76], "change_of_Löwdin_charge_e": 0.17, "back_bonds_an_atom": {"before": 6.0, "kept": 3.0, "broken": 1.0, "lost_in_the_exchange": 2.0}, "kept_back_bonds": {"to": "F, O", "length_Å": [2.059, 2.058], "ICOHP_eV": [-4.3, -4.21], "ICOBI": [0.419, 0.419]}}], "broken_back_bonds_in_the_cell": 1}, "levels_eV": {"about": "The edges are the highest filled and lowest empty levels on the mesh, from the vacuum over the top face. The whole slab's are often states of its untreated back, so the upper half's take only levels with a third or more of their weight above about the starting slab's middle, and can jump by 1 eV or more as a level crosses that share. They are a thin slab's, which may be surface states, and aren't the bulk's ionisation energy or electron affinity.", "edges": {"r²SCAN+rVV10": {"before": {"whole_slab": [-9.94, -7.77], "upper_half": [-9.94, -7.77]}, "after": {"whole_slab": [-9.26, -7.43], "upper_half": [-9.26, -7.43]}}, "HSE06": {"before": {"whole_slab": [-10.94, -7.65], "upper_half": [-10.94, -7.65]}, "after": {"whole_slab": [-10.18, -7.29], "upper_half": [-10.18, -7.29]}}}, "rise_of_the_vacuum_level_over_the_held_atoms'_potential": {"r²SCAN+rVV10": -0.4, "RPBE": -0.38, "rev-vdW-DF2": -0.37, "HSE06": -0.41}}, "other_structures": {"others_that_r²SCAN+rVV10_relaxed_to_within_0.01_to_0.2_eV_a_cell": 0, "some_with_other_sites_or_bonds (which needn't be the next lowest)": [{"r²SCAN+rVV10_energy_above_this_one_eV_a_cell": 0.0, "added_atoms": "2 F bonded to 1 Sn; 1 F bonded to 2 Sn; 1 F bonded to 2 Sn, with at least one of those over 0.6 Å above it. Broken bonds of the surface's own: 1."}, {"r²SCAN+rVV10_energy_above_this_one_eV_a_cell": 1.41, "added_atoms": "2 F bonded to 1 Sn; 2 F bonded to 2 Sn. Broken bonds of the surface's own: 0."}]}, "structure": {"about": "Relaxed in r²SCAN+rVV10, in Cartesian Å, and without its 84 deepest atoms.", "cell": [[11.709, 0.0, 0.0], [4.018, 10.997, 0.0], [0.0, 0.0, 34.0]], "added": ["F 3.56 3.39 17.67", "F 5.60 4.77 16.09", "F 5.15 0.91 13.81", "F 5.41 3.79 12.63"], "others": ["F 9.81 2.77 16.07", "F 3.35 5.95 16.03", "F 13.00 4.25 16.03", "F 5.94 8.11 16.03", "F 6.97 0.91 16.01", "F 8.62 10.16 16.00", "Sn 3.42 3.82 15.86", "F 2.51 1.94 15.43", "F 7.98 5.51 15.34", "F 13.13 9.19 15.27", "F 10.47 7.34 15.26", "F 0.07 0.05 15.23", "F 4.92 2.99 14.84", "Sn 6.44 4.53 14.28", "O 12.95 6.58 14.18", "Sn 9.79 2.77 14.16", "O 3.85 8.43 14.15", "O 10.41 4.77 14.14", "Sn 7.19 0.89 14.13", "Sn 5.95 8.23 14.13", "O 7.67 2.92 14.13", "Sn 8.58 9.98 14.11", "O 6.52 10.24 14.08", "O 9.26 0.75 14.08", "Sn 12.46 4.54 14.07", "O 11.86 2.59 14.04", "Sn 3.31 6.47 14.04", "O 10.67 9.88 14.03", "O 8.02 8.01 14.02", "O 2.83 4.47 14.02", "Sn 11.81 8.24 13.95", "Sn 14.46 10.13 13.95", "O 5.35 6.23 13.92", "Sn 9.17 6.36 13.91", "Sn 1.46 0.99 13.91", "O 7.80 5.40 12.79", "O 13.16 9.14 12.71", "O 0.05 0.00 12.70", "O 10.51 7.30 12.70", "O 2.64 1.85 12.65", "O 9.76 2.78 12.09", "O 7.18 0.92 12.07", "O 5.92 8.27 12.06", "O 8.58 10.04 12.05", "O 12.41 4.61 12.04", "O 3.26 6.48 12.01", "Sn 5.85 0.01 10.77", "Sn 8.48 1.83 10.77", "Sn 11.09 3.66 10.76", "Sn 7.25 9.17 10.75", "Sn 4.64 7.34 10.74", "O 8.42 7.46 10.73", "O 9.91 5.34 10.72", "O 11.05 9.31 10.72", "O 9.66 0.15 10.72", "Sn 13.72 5.50 10.71", "Sn 7.84 5.48 10.69", "Sn 2.63 1.84 10.69", "O 12.53 7.18 10.68", "O 3.46 9.02 10.67", "O 4.71 1.70 10.67", "O 5.79 5.65 10.66", "O 3.21 3.85 10.66", "O 7.29 3.50 10.65", "O 12.25 1.99 10.64", "Sn 0.01 0.01 10.64", "Sn 13.11 9.17 10.63", "Sn 10.48 7.33 10.63", "O 6.08 10.83 10.62", "Sn 5.24 3.67 10.61"]}, "run_times": ["r²SCAN+rVV10 relaxation of the starting surface in our DFT code, with other functionals' single points (156 atoms): 1,119 s on 16 vCPUs (AMD EPYC).", "r²SCAN+rVV10 relaxations of a gas in our DFT code, with other functionals' single points, 5 runs (2 to 5 atoms): 143 to 1,851 s each on 8 vCPUs (AMD EPYC, Intel Xeon).", "relaxations with the treatment undone, on the learned potential PET-MAD-S (1.6): 241 s on 16 vCPUs (Intel Xeon).", "HSE06 single points in our DFT code, from r²SCAN+rVV10's states, 2 runs (156 to 158 atoms): 3,916 to 5,240 s each on 32 vCPUs (AMD EPYC 9755, Intel Xeon).", "basin hopping on the learned potentials PET-MAD-XS and PET-MAD-S (1.6), 2 runs (158 atoms): 2,093 to 4,379 s each on 16 vCPUs (AMD EPYC, Intel Xeon).", "random changes to structures, with no calculation, 2 runs: 9 to 16 s each on 4 vCPUs (AMD EPYC, Intel Xeon).", "relaxations with a learned potential, and not DFT, 2 runs (158 atoms): 27 to 28 s each on one shared H100.", "r²SCAN+rVV10 relaxations of a coverage's candidates in our DFT code, with other functionals' single points (158 atoms): 5,509 s on 16 vCPUs (Intel Xeon).", "r²SCAN+rVV10 relaxations of the surfaces that products leave behind, in our DFT code, with other functionals' single points (153 atoms): 1,308 s on 16 vCPUs (Intel Xeon 6975P-C)."]}